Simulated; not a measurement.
{"material": "rock-salt MgO with 8 Ca for Mg in 16 formula units, with its cations in a quasi-random order, stress-free", "wanted": "its energy against competing phases", "series": ["rock-salt MgO with 8 M for Mg in 16 formula units, with its cations in a quasi-random order, stress-free: M changes", "rock-salt MgO with n times 1 Ca for Mg, with its cations in a quasi-random order, stress-free: the share changes"], "method": "Plane-wave PAW DFT in VASP 6.6.1 (a patched build, r10), at 0 K and without spin, in a neutral periodic cell, Mg₈Ca₈O₁₆. It has a cutoff of 600 eV, mostly the GW potentials, a correction for Pulay stress, and 16 k-points, moved a quarter of a step off Γ. Its cations' order is the one in that cell whose pair correlations are nearest to a random alloy's. The learned potential PET-MAD searched for distortions from 34 shaken starts, and PBEsol relaxed its lowest 2 minima and went on from the lowest. As the cell repeats, its added Ca atoms form an endless network of sites under 4 Å apart. Each functional relaxed the atoms and the lattice itself, and went on downhill wherever a vibration at Γ was unstable, alone or with a strain, whose stiffness was taken from the learned potential. So only distortions with this cell's period were tried. Each other phase has its own search and relaxations, in a cell and on a k-mesh of its own. HSE06's energies are for the r²SCAN+rVV10 structures, as PBEsol's on a fine k-mesh plus the hybrid's change from it on a coarse one.", "definitions": "A formula unit is that of the undoped host, MgO, with its share of any added or missing atoms. Energies have no zero-point or thermal part, and no surfaces. A cell's framework is the bonds of the cations on Mg's sites, up to 1.3 times each one's mean length. The cell counts as its phase while it keeps most of the ideal framework's bonds, gains few others, and keeps roughly its shape, so it may be tilted, distorted, or rebuilt around a dopant. Coordinations are Hoppe's effective ones. Other compounds of these elements, which weren't tried, may lie lower.", "known_errors": ["Against measurements, where the first method is judged by marks that were set beforehand.", "Whether (Be,Mg)O films grow as rock salt or as wurtzite, in r²SCAN+rVV10, PBEsol, the LDA and HSE06: it's right in 2, 2, 2 and 2 of 2 (mark 100%). That passes.", "No energy of splitting has a check against measurements.", "In four cases, finer k-meshes moved these energies by up to 1.5 meV per formula unit (6% of that difference), and HSE06's by up to 4 meV (1% of that one).", "A doped cell is one arrangement, and not an average over them. So the arrangement, and the cell's shape, can decide the sign of a change, and of a trend with the share.", "The learned potential slightly favours polar forms. Of the first 135 cells that were searched again from another seed, two ended lower, by 1 and 4 meV per formula unit. "], "a_formula_unit_could_split_into": {"rock-salt MgO": 0.5, "rock-salt CaO": 0.5}, "its energy over the compounds into which it could split, in meV per formula unit": {"r²SCAN+rVV10": 239.5, "PBEsol": 198.6, "LDA": 207.3, "HSE06": 234.3, "methods_agree_on_the_sign": "yes"}, "each_phase_in_r²SCAN+rVV10": {"rock-salt": {"space_group": "P1", "a_b_c_A": [4.516, 4.514, 4.515], "volume_per_formula_unit_A3": 23.01, "mean_bond_A_and_coordination": {"Ca": [2.305, 5.9], "Mg": [2.196, 5.8]}, "framework's_bonds": {"ideal": 96, "lost": 0, "new": 0}, "largest_shift_from_an_ideal_site_A": 0.18, "HSE06_gap_eV": 5.77}, "rock-salt MgO": {"space_group": "Fm-3m", "a_b_c_A": [4.187, 4.187, 4.187], "volume_per_formula_unit_A3": 18.35, "mean_bond_A_and_coordination": {"Mg": [2.093, 6.0]}, "framework's_bonds": {"ideal": 48, "lost": 0, "new": 0}, "largest_shift_from_an_ideal_site_A": 0.0, "HSE06_gap_eV": 6.66}, "rock-salt CaO": {"space_group": "Fm-3m", "a_b_c_A": [4.777, 4.777, 4.777], "volume_per_formula_unit_A3": 27.25, "mean_bond_A_and_coordination": {"Ca": [2.388, 6.0]}, "framework's_bonds": {"ideal": 48, "lost": 0, "new": 0}, "largest_shift_from_an_ideal_site_A": 0.0, "HSE06_gap_eV": 5.34}}, "run_times": ["a search with the learned potential PET-MAD, 3 runs (16 to 32 atoms): 26 to 111 s each on 16 vCPUs (AMD EPYC, Intel Xeon).", "PBEsol relaxation in VASP, 3 runs (32 atoms): 268 to 450 s each on 32 vCPUs (AMD EPYC, Intel Xeon).", "PBEsol forces on displaced atoms in VASP, 14 runs (32 atoms): 646 to 1,272 s each on 32 vCPUs (AMD EPYC, Intel Xeon).", "r²SCAN+rVV10 relaxation in VASP (32 atoms): 683 s on 32 vCPUs (AMD EPYC).", "PBEsol permittivity and Born charges by perturbation theory in VASP, 2 runs (32 atoms): 584 to 675 s each on 32 vCPUs (AMD EPYC).", "r²SCAN+rVV10 forces on displaced atoms in VASP, 6 runs (32 atoms): 319 to 788 s each on 32 vCPUs (AMD EPYC, Intel Xeon).", "r²SCAN+rVV10 relaxation under constant forces in VASP, 4 runs (32 atoms): 511 to 1,430 s each on 32 vCPUs (AMD EPYC, Intel Xeon).", "r²SCAN+rVV10 levels on a fine mesh in VASP (32 atoms): 309 s on 32 vCPUs (Intel Xeon).", "PBEsol relaxation under constant forces in VASP, 2 runs (32 atoms): 232 to 356 s each on 32 vCPUs (AMD EPYC, Intel Xeon).", "PBEsol levels on a fine mesh in VASP, 2 runs (32 atoms): 165 to 205 s each on 32 vCPUs (AMD EPYC, Intel Xeon).", "LDA relaxation in VASP (32 atoms): 297 s on 32 vCPUs (AMD EPYC).", "LDA forces on displaced atoms in VASP, 2 runs (32 atoms): 499 to 617 s each on 32 vCPUs (AMD EPYC).", "LDA permittivity and Born charges by perturbation theory in VASP (32 atoms): 688 s on 32 vCPUs (Intel Xeon).", "LDA relaxation under constant forces in VASP, 2 runs (32 atoms): 355 to 397 s each on 32 vCPUs (AMD EPYC).", "LDA levels on a fine mesh in VASP (32 atoms): 294 s on 32 vCPUs (AMD EPYC).", "HSE06 single point in VASP, 3 runs (16 to 32 atoms): 140 to 1,024 s each on 32 vCPUs (AMD EPYC, Intel Xeon).", "dielectric-dependent hybrid single point in VASP (32 atoms): 1,426 s on 32 vCPUs (AMD EPYC).", "PBEsol relaxation in VASP, 4 runs (16 atoms): 27 to 160 s each on 16 vCPUs (AMD EPYC, Intel Xeon).", "PBEsol forces on displaced atoms in VASP, 2 runs (16 atoms): 86 to 248 s each on 16 vCPUs (AMD EPYC).", "r²SCAN+rVV10 relaxation in VASP, 2 runs (16 atoms): 439 to 951 s each on 16 vCPUs (AMD EPYC).", "PBEsol permittivity and Born charges by perturbation theory in VASP, 2 runs (16 atoms): 111 to 528 s each on 16 vCPUs (AMD EPYC, Intel Xeon).", "r²SCAN+rVV10 forces on displaced atoms in VASP, 2 runs (16 atoms): 383 to 694 s each on 16 vCPUs (AMD EPYC).", "LDA relaxation in VASP, 2 runs (16 atoms): 36 to 184 s each on 16 vCPUs (AMD EPYC, Intel Xeon).", "LDA forces on displaced atoms in VASP, 2 runs (16 atoms): 42 to 131 s each on 16 vCPUs (AMD EPYC).", "PBEsol levels on a fine mesh in VASP, 2 runs (16 atoms): 38 to 185 s each on 16 vCPUs (AMD EPYC, Intel Xeon)."]}